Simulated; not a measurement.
{"formula": "YRuH5", "space_group": "Immm", "property": "spin–orbit splittings at the band edges", "method": {"name": "r²SCAN with spin–orbit coupling", "program": "dft", "known_error": "In our tests on 11 semiconductors with no atom heavier than tellurium, r²SCAN's split-off energies were typically 5% under the measured ones (in Carrier and Wei, arXiv:cond-mat/0403409), while its gaps are usually too narrow, and its spin splittings have had only one test against measurement (Sakano et al., arXiv:1205.3005)."}, "notes": ["The bands, and so the gap, were made self-consistent with spin–orbit coupling, with no atom moved.", "The crystal has an inversion, which with time reversal keeps every level twofold, so no band's spins are split.", "Coordinates of k are in the reciprocal axes of the conventional cell."], "caution": "The crystal's structure or ground state is in some doubt; see the notes after the results.", "structure": {"cell": {"a": 3.552, "b": 4.881, "c": 6.956}, "sites": [["Y", "2a", 0, 0, 0], ["Ru", "2c", 0.5, 0.5, 0], ["H", "2d", 0.5, 0, 0.5], ["H", "8l", 0, 0.2559, 0.3383]], "relaxed_in": "r²SCAN", "starting_structure": "a calculated one from the Alexandria database"}, "values": {"r²SCAN_gap_without_the_coupling_eV": 0.4, "r²SCAN_gap_with_the_coupling_eV": 0.4, "valence_top_at": "Γ", "conduction_bottom_at": "zone-boundary point k = (0.5, 0.5, 0)", "valence_spin_splitting_meV": 0, "valence_spin_splitting_coefficient_α_eV_Å": 0, "conduction_spin_splitting_meV": 0, "conduction_spin_splitting_coefficient_α_eV_Å": 0}, "ground_state": {"method": "r²SCAN", "program": "dft", "energy_above_hull_meV_per_atom": 41, "magnetic_order": "none"}, "notes_on_the_results": {"notes": ["Without the coupling, neither edge is a threefold level that lies clear of the other bands, so no split-off energy is given.", "The remaining notes are on the crystal's structure and ground state.", "In r²SCAN, a gap as narrow as this crystal's is often half the real one, or less."]}, "run_times": {"this_property": ["r²SCAN+SOC single point with band energies (7 atoms, 256 k-points, with a search for the band edges over many further k-points): 7 s on 16 vCPUs (Intel Xeon)."]}}